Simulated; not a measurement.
{"formula": "Ti5Fe4Ga", "space_group": "P4/mmm", "property": "orbital make-up of the electronic states", "method": {"name": "r²SCAN, with Löwdin's projections of the states", "program": "our DFT code", "known_error": "In our tests on 61 crystals, our DFT code and VASP agreed within 0.05 eV on a centre and 1 point on a share nine times in ten, but another choice of orbitals often changes a share by 10 to 60% of itself, and typically moves a centre by 0.1 eV, or by 0.3 for an early metal's d and 0.7 for a metal's p."}, "notes": ["Our DFT code projects the states on free atoms' orbitals, made orthogonal by Löwdin's method, and our own script averages over energy, so counts and shares are approximate.", "A shell's centre is the mean energy of the middle 80% of its filled states, over all its element's atoms, and its marks are the means around their 10% and 90% points. Its count includes its share of the bonds, so a formally empty shell has one too.", "Energies are from the Fermi level, and states are counted down to −12 eV, or −17 for Ti 3d, Ga 4s and Ga 4p. A shell may have gaps between its marks, so its centre is a mean and needn't be a level. Weight in a distant band can pull a mark far out, and the centre too.", "Densities of states are of both spins, and are converged to about 5%, except beside narrow peaks and in dips. Those at the Fermi level are averaged over about 0.1 eV, so beside a steep edge they take in its tail.", "The rest of the states lies in shells that aren't named, such as most elements' outer s, or in no orbital, as between the atoms. Most metals' empty p shells aren't projected on, so their neighbours' counts and shares take in part of that weight.", "The remaining notes are on the crystal's structure and ground state.", "r²SCAN puts the magnetic metals Cr, Fe and Co too low in energy beside many of their compounds, so one that has been made can seem unstable, most of all where that element is among its competing phases.", "r²SCAN can give a metal moments that are too large, or that the real one lacks, and can choose the wrong order."], "caution": "The crystal's structure or ground state is in some doubt; see the notes after the results.", "values": {"filled_shells": {"Ti 3d": {"electrons_per_atom": 2.9, "centre_eV": -1.96, "lower_mark_eV": -3.8, "upper_mark_eV": -0.5}, "Fe 3d": {"electrons_per_atom": 6.9, "centre_eV": -2.05, "lower_mark_eV": -3.4, "upper_mark_eV": -0.7}, "Ga 4s": {"electrons_per_atom": 1.2, "centre_eV": -7.08, "lower_mark_eV": -9.4, "upper_mark_eV": -3.4}, "Ga 4p": {"electrons_per_atom": 2.6, "centre_eV": -3.11, "lower_mark_eV": -6.9, "upper_mark_eV": -0.9}}, "states_at_the_fermi_level_per_eV_per_atom": 0.55, "mean_states_per_eV_per_atom_in_ranges_from_the_fermi_level": {"−1.5 to 0 eV": 1.05, "−0.3 to 0 eV": 0.65, "0 to 0.3 eV": 0.48, "0 to 1.5 eV": 0.85}, "shares_at_the_fermi_level_percent": {"Fe 3d": 43, "Ti 3d": 39, "Ga 4p": 3, "the rest": 15}, "states_at_the_fermi_level_per_eV_per_atom_of_its_element": {"Ti 3d": 0.43, "Fe 3d": 0.59, "Ga 4s": 0.017, "Ga 4p": 0.15}}, "structure": {"cell": {"a": 3.038, "c": 15.09}, "sites": [["Ti", "1a", 0, 0, 0], ["Ti", "2g", 0, 0, 0.1966], ["Ti", "2g", 0, 0, 0.389], ["Fe", "2h", 0.5, 0.5, 0.0991], ["Fe", "2h", 0.5, 0.5, 0.2997], ["Ga", "1d", 0.5, 0.5, 0.5]], "relaxed_in": "r²SCAN", "starting_structure": "a calculated one from the Alexandria database"}, "ground_state": {"method": "r²SCAN", "program": "our DFT code", "energy_above_hull_meV_per_atom": 26, "magnetic_order": "ferrimagnetic", "kind_of_order_is_decided_in_this_method": false}, "notes_on_the_results": {"notes": ["Within 1.5 eV of the Fermi level the density of states, per eV and atom and averaged over about 0.1 eV, is highest (1.41) at the lower end of that range. Within 1.5 eV of the Fermi level it is lowest (0.47) at +0.20 eV.", "The remaining notes are on the crystal's structure and ground state.", "The magnetic order is undecided, since the lowest states are too close to rank with confidence."]}, "run_times": {"this_property": ["Our DFT code, r²SCAN single point with density of states (10 atoms, 432 k-points, 2,420-point k-mesh for the density of states, spin-polarised): 46 s on 16 vCPUs (AMD EPYC)."]}}